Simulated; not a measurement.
{"formula": "CdZnS2", "space_group": "Pmc2_1", "property": "Seebeck coefficient against doping and temperature", "of": {"carriers": "holes"}, "method": {"name": "Boltzmann equation at a constant relaxation time, on r²SCAN's bands with spin–orbit coupling", "program": "The DFT code and BoltzTraP2 26.3.1"}, "notes": ["BoltzTraP2 interpolated the bands from 131 k-points that symmetry leaves distinct, and misses further points near the edges by about 1 meV.", "Each mass is that of one parabolic band with as many holes and the same conductivity or Seebeck coefficient.", "The values without an axis are for grains of all orientations side by side.", "While one sign of carrier conducts, the coefficient depends on how the relaxation time changes with energy, and not on its length. The second set of values has scattering in proportion to the density of states, which in doped crystals missed measurements by more, nearly always falling short, and sometimes had the wrong sign.", "Doping only moves the Fermi level in the static crystal's bands, which is crude at 10²¹ per cm³. Phonon drag and polarons are left out, and whether the crystal can be so doped or so heated isn't calculated.", "The remaining notes are on the crystal's structure and ground state.", "The gap in r²SCAN is typically 20 to 30% too narrow, by our tests."], "caution": "Some of these results are doubtful; see the notes after them.", "structure": {"cell": {"a": 3.951, "b": 6.937, "c": 6.516}, "sites": [["Cd", "2a", 0, 0.1718, 0], ["Zn", "2b", 0.5, 0.338, 0.4961], ["S", "2a", 0, 0.1803, 0.3903], ["S", "2b", 0.5, 0.3533, 0.8548]], "relaxed_in": "r²SCAN", "starting_structure": "a calculated one from the Alexandria database"}, "values": {"net_doping_per_cm3": [1e+18, 1e+19, 1e+20, 1e+21], "seebeck_coefficient_microvolt_per_K": {"300 K": [506, 313, 157, 68], "600 K": [648, 451, 266, 120], "900 K": [722, 524, 331, 159]}, "seebeck_coefficient_with_scattering_by_density_of_states_microvolt_per_K": {"300 K": [419, 227, 76, 39], "600 K": [544, 348, 170, 71], "900 K": [624, 427, 239, 100]}, "seebeck_coefficient_by_axis_microvolt_per_K": {"a": {"300 K": [479, 285, 129, 62], "600 K": [617, 420, 239, 113], "900 K": [702, 505, 314, 157]}, "b": {"300 K": [553, 358, 186, 68], "600 K": [672, 475, 283, 119], "900 K": [731, 533, 337, 155]}, "c": {"300 K": [545, 351, 185, 74], "600 K": [681, 484, 293, 129], "900 K": [743, 545, 349, 165]}}, "conductivity_over_relaxation_time_1e18_per_ohm_m_s": {"300 K": [0.029, 0.29, 2.5, 22], "600 K": [0.024, 0.24, 2.3, 22], "900 K": [0.022, 0.22, 2.2, 21]}, "conductivity_over_relaxation_time_by_axis_1e18_per_ohm_m_s": {"a": {"300 K": [0.054, 0.52, 3.8, 24], "600 K": [0.034, 0.34, 3.1, 24], "900 K": [0.028, 0.28, 2.7, 24]}, "b": {"300 K": [0.018, 0.18, 2.0, 21], "600 K": [0.02, 0.2, 2.1, 21], "900 K": [0.02, 0.2, 2.0, 20]}, "c": {"300 K": [0.016, 0.16, 1.6, 20], "600 K": [0.018, 0.18, 1.8, 20], "900 K": [0.019, 0.19, 1.9, 20]}}, "fermi_level_below_the_valence_band_top_eV": {"300 K": [-0.09, -0.02, 0.05, 0.21], "600 K": [-0.24, -0.12, 0.01, 0.2], "900 K": [-0.43, -0.25, -0.06, 0.17]}, "conductivity_mass_in_electron_masses": {"300 K": [0.96, 0.98, 1.1, 1.3], "600 K": [1.2, 1.2, 1.2, 1.3], "900 K": [1.3, 1.3, 1.3, 1.3]}, "seebeck_mass_in_electron_masses": {"300 K": [1.1, 1.1, 1.4, 2.3], "600 K": [1.7, 1.7, 1.8, 2.2], "900 K": [2.0, 2.0, 2.0, 2.2]}, "highest_power_factor_over_relaxation_time_1e10_W_per_m_K2_s": {"300 K": 10, "600 K": 31, "900 K": 54}, "doping_at_that_power_factor_per_cm3": {"300 K": 9e+20, "600 K": 1e+21, "900 K": 1e+21}, "seebeck_coefficient_at_that_power_factor_microvolt_per_K": {"300 K": 70, "600 K": 120, "900 K": 159}, "with_a_coefficient_of_at_least_100_microvolt_per_K": {"highest_power_factor_over_relaxation_time_1e10_W_per_m_K2_s": {"300 K": 8.7}, "doping_at_that_power_factor_per_cm3": {"300 K": 4e+20}, "seebeck_coefficient_at_that_power_factor_microvolt_per_K": {"300 K": 101}}, "gap_of_these_bands_eV": 2.0}, "ground_state": {"method": "r²SCAN", "program": "dft", "energy_above_hull_meV_per_atom": 13, "magnetic_order": "none"}, "notes_on_the_results": {"notes": ["The bands have a gap of 2.00 eV, against a gap of 2.01 eV without spin–orbit coupling.", "Within 0.3 eV of their top, the valence bands have maxima at Γ (one valley), at Γ (one valley, 0.07 eV lower) and at Γ (one valley, 0.14 eV lower).", "The highest power factor is sought among the dopings of 10¹⁷ to 10²¹ per cm³ that give the coefficient the carriers' own sign, and leave the Fermi level within 0.5 eV of the gap. At 600 and 900 K it is still rising at one of those limits. At 300 K its coefficient is under 100 μV/K in size, so the carriers' own conduction of heat would leave a poor thermoelectric."], "on_the_method": {"known_error": "In our only tests with gaps over 1 eV in r²SCAN, on three oxides and TiCoSb, whose gaps reach 2.2 eV, it fell short of all 14 measured coefficients, typically by a third."}}, "run_times": {"this_property": ["r²SCAN+SOC single point with band energies, 3 runs (8 atoms, 54 k-points): from 16 s (bands at 61 k-points) to 17 s (bands at 52 k-points) on 16 vCPUs (AMD EPYC), summing to 49 s.", "r²SCAN+SOC single point with band energies (8 atoms, 54 k-points, bands at 4 k-points): 22 s on 4 vCPUs (AMD EPYC).", "BoltzTraP2, band interpolation and Boltzmann transport (8 atoms, 14 bands, 131 irreducible k-points): 14 s on 4 vCPUs (AMD EPYC).", "BoltzTraP2, band interpolation and search for valleys (8 atoms, 14 bands, 131 irreducible k-points): 16 s on 4 vCPUs (AMD EPYC).", "Together these used 17 vCPU-minutes."]}}